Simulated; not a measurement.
{"formula": "Pb3Sb2Te2S4", "space_group": "R-3m", "property": "band gap", "method": {"name": "HSE06, without phonons or spin–orbit coupling, but for the values that name the coupling", "program": "dft", "known_error": "In our tests on 56 compounds of Tl, Pb or Bi, HSE06 without spin–orbit coupling missed the measured gap by 0.5 eV on average, and was usually too wide."}, "notes": ["The change that spin–orbit coupling makes to the gap is from HSE06 made self-consistent with it.", "The gap with the coupling is the one to compare with measurement.", "In our tests on 16 gaps under 4 eV, HSE06 with the coupling was 0.2 eV narrower than measured on average, and it can be 1 eV narrower in an ionic crystal.", "Coordinates of k are in the reciprocal axes of the conventional cell.", "The remaining notes are on the crystal's structure and ground state.", "The ground state's two gaps alone don't show whether spin–orbit coupling has inverted the bands."], "caution": "Some of these results are doubtful; see the notes after them.", "values": {"band_gap_eV": 0.61, "gap_type": "direct", "valence_top_at": "zone-boundary point k = (0, 0, 1.5)", "conduction_bottom_at": "zone-boundary point k = (0, 0, 1.5)", "least_direct_gap_eV": 0.61, "band_gap_with_spin_orbit_eV": 0.23, "least_direct_gap_with_spin_orbit_eV": 0.23}, "structure": {"cell": {"a": 4.18, "c": 60.897}, "sites": [["Pb", "3a", 0, 0, 0], ["Pb", "6c", 0, 0, 0.2766], ["Sb", "6c", 0, 0, 0.4456], ["Te", "6c", 0, 0, 0.1927], ["S", "6c", 0, 0, 0.0848], ["S", "6c", 0, 0, 0.3617]], "relaxed_in": "r²SCAN+rVV10", "starting_structure": "a calculated one, made by putting other elements into a structure from the Materials Project or the Crystallography Open Database and relaxing it with the learned potential PET-OMat"}, "ground_state": {"method": "r²SCAN+rVV10", "program": "dft", "energy_above_hull_meV_per_atom": 9, "band_gap_eV": 0.41, "band_gap_with_spin_orbit_eV": 0.07, "magnetic_order": "none"}, "notes_on_the_results": {"notes": ["In so narrow a gap the coupling may have inverted the bands, which this calculation doesn't check."]}, "run_times": {"this_property": ["HSE06 single point with band energies, 2 runs (11 atoms, bands at 4 k-points): 28 s (25 k-points) and 33 s (49 k-points) on 16 vCPUs (Intel Xeon).", "HSE06+SOC single point with band energies, 3 runs (11 atoms, 49 k-points): from 2.5 min (bands at 3 k-points) to 3.1 min (bands at 1 k-point) on 32 vCPUs, summing to 8.3 min.", "Together these used 4.7 vCPU-hours."]}}